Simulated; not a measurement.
{"series": "Permittivity and gap: a (001) superlattice of perovskite SrTiO₃ and CaTiO₃, stress-free", "what_changes": "the number of planes of each", "about": "These values are gathered from the members' own records, and the series may have further members that aren't given here. A pair of members is compared in the methods that have both. The methods disagree on it if two put it in opposite orders, each by more than any stated margin, and it's otherwise too close to tell if one is within that margin. Signs are counted likewise. A percentage is null where the mean size is within the margin. Agreement between methods doesn't show that they're right.", "quantities": [{"quantity": "1000 over the mean static permittivity", "methods_and_checks": [{"for": ["SrTiO₃ alone"], "about": "DFT in VASP at 0 K, in small ordered cells, from structures that the learned potential PET-MAD proposed. Each functional has its own relaxations. A ferroelectric cell's permittivity is that of one frozen domain. So a dopant or strain that makes it more polar can lower it here, and yet raise it at room temperature, by bringing the Curie point nearer. No such permittivity has a check against measurements. Of the checks against measurements that bear on such cells, r²SCAN+rVV10 passed 2 and missed 2, as the members' records say. Undoped SrTiO₃ is slightly ferroelectric here in r²SCAN+rVV10 and PBEsol, but not in the LDA, so a change that undoes this can raise its permittivity. The real crystal isn't polar even when cold, because of its ions' quantum motion, which is left out here."}, {"for": ["3 and 1", "1 and 1", "2 and 2", "1 and 3"], "about": "DFT in VASP at 0 K, in small ordered cells, from structures that the learned potential PET-MAD proposed. Each functional has its own relaxations. A ferroelectric cell's permittivity is that of one frozen domain. So a dopant or strain that makes it more polar can lower it here, and yet raise it at room temperature, by bringing the Curie point nearer. No such permittivity has a check against measurements. Of the checks against measurements that bear on such cells, r²SCAN+rVV10 passed 2 and missed 2, as the members' records say. None was of a superlattice. Undoped SrTiO₃ is slightly ferroelectric here in r²SCAN+rVV10 and PBEsol, but not in the LDA, so a change that undoes this can raise its permittivity. The real crystal isn't polar even when cold, because of its ions' quantum motion, which is left out here."}], "members": [{"member": "SrTiO₃ alone", "note": "By formal charges, its ions' shifts give a polarisation in µC/cm² of 8.6 in r²SCAN+rVV10, 13.5 in PBEsol and 0 in the LDA. Its own record lists a doubt.", "r²SCAN+rVV10": 1.5, "PBEsol": 3.1, "LDA": 1.5}, {"member": "3 and 1", "note": "By formal charges, its ions' shifts give a polarisation in µC/cm² of 9.4 in r²SCAN+rVV10, 8.9 in PBEsol and 8.5 in the LDA. Its own record lists a doubt.", "r²SCAN+rVV10": 3.6, "PBEsol": 2.6, "LDA": 5.7}, {"member": "1 and 1", "note": "By formal charges, its ions' shifts give a polarisation in µC/cm² of 15.7 in r²SCAN+rVV10, 17.1 in PBEsol and 12.7 in the LDA. Its own record lists a doubt.", "r²SCAN+rVV10": 5.0, "PBEsol": 4.2, "LDA": 6.1}, {"member": "2 and 2", "note": "By formal charges, its ions' shifts give a polarisation in µC/cm² of 4.6 in r²SCAN+rVV10, 5.2 in PBEsol and 3.1 in the LDA. Its own record lists a doubt.", "r²SCAN+rVV10": 5.5, "PBEsol": 4.6, "LDA": 6.3}, {"member": "1 and 3", "note": "By formal charges, its ions' shifts give a polarisation in µC/cm² of 0.2 in r²SCAN+rVV10, 0.1 in PBEsol and 2.9 in the LDA. Its own record lists a doubt.", "r²SCAN+rVV10": 4.1, "PBEsol": 3.2, "LDA": 4.0}], "agreement": {"margin": 0.3, "all methods": {"on_each_member's_sign": {"agree": 5, "disagree": 0}, "on_each_pair's_order": {"agree": 6, "disagree": 2, "too_close_to_tell": 2}}, "PBEsol against r²SCAN+rVV10": {"on_each_member's_sign": {"agree": 5, "disagree": 0}, "on_each_pair's_order": {"agree": 8, "disagree": 1, "too_close_to_tell": 1}, "mean_difference": -0.4, "mean_absolute_difference_as_percent_of_the_mean_size": 26.4, "mean_absolute_difference_in_changes_between_members_as_percent_of_their_mean_size": 56.4}, "LDA against r²SCAN+rVV10": {"on_each_member's_sign": {"agree": 5, "disagree": 0}, "on_each_pair's_order": {"agree": 8, "disagree": 1, "too_close_to_tell": 1}, "mean_difference": 0.78, "mean_absolute_difference_as_percent_of_the_mean_size": 20.8, "mean_absolute_difference_in_changes_between_members_as_percent_of_their_mean_size": 58.5}}}, {"quantity": "the gap, in eV", "methods_and_checks": [{"for": ["SrTiO₃ alone"], "about": "DFT in VASP at 0 K, in small ordered cells, from structures that the learned potential PET-MAD proposed. Each functional has its own relaxations, but for the hybrids and any G₀W₀, which are on the r²SCAN+rVV10 structures. Of the checks against measurements that bear on such cells, HSE06 passed 1 and missed none, as the members' records say."}, {"for": ["3 and 1", "1 and 1", "2 and 2", "1 and 3"], "about": "DFT in VASP at 0 K, in small ordered cells, from structures that the learned potential PET-MAD proposed. Each functional has its own relaxations, but for the hybrids and any G₀W₀, which are on the r²SCAN+rVV10 structures. Of the checks against measurements that bear on such cells, HSE06 passed 1 and missed none, as the members' records say. None was of a superlattice."}], "members": [{"member": "SrTiO₃ alone", "note": "Its own record lists a doubt.", "r²SCAN+rVV10": 2.38, "PBEsol": 2.12, "LDA": 1.98, "HSE06": 3.49, "dielectric-dependent hybrid": 3.42}, {"member": "3 and 1", "note": "Its own record lists a doubt.", "r²SCAN+rVV10": 2.42, "PBEsol": 2.05, "LDA": 2.04, "HSE06": 3.54, "dielectric-dependent hybrid": 3.47}, {"member": "1 and 1", "note": "Its own record lists a doubt.", "r²SCAN+rVV10": 2.72, "PBEsol": 2.35, "LDA": 2.32, "HSE06": 3.87, "dielectric-dependent hybrid": 3.8}, {"member": "2 and 2", "note": "Its own record lists a doubt.", "r²SCAN+rVV10": 2.48, "PBEsol": 2.08, "LDA": 2.09, "HSE06": 3.61, "dielectric-dependent hybrid": 3.54}, {"member": "1 and 3", "note": "Its own record lists a doubt.", "r²SCAN+rVV10": 2.79, "PBEsol": 2.42, "LDA": 2.38, "HSE06": 3.94, "dielectric-dependent hybrid": 3.85}], "agreement": {"margin": 0.02, "all methods": {"on_each_member's_sign": {"agree": 5, "disagree": 0}, "on_each_pair's_order": {"agree": 8, "disagree": 2}}, "PBEsol against r²SCAN+rVV10": {"on_each_member's_sign": {"agree": 5, "disagree": 0}, "on_each_pair's_order": {"agree": 8, "disagree": 2}, "mean_difference": -0.354, "mean_absolute_difference_as_percent_of_the_mean_size": 13.8, "mean_absolute_difference_in_changes_between_members_as_percent_of_their_mean_size": 25.0}, "LDA against r²SCAN+rVV10": {"on_each_member's_sign": {"agree": 5, "disagree": 0}, "on_each_pair's_order": {"agree": 10, "disagree": 0}, "mean_difference": -0.396, "mean_absolute_difference_as_percent_of_the_mean_size": 15.5, "mean_absolute_difference_in_changes_between_members_as_percent_of_their_mean_size": 6.3}, "HSE06 against r²SCAN+rVV10": {"on_each_member's_sign": {"agree": 5, "disagree": 0}, "on_each_pair's_order": {"agree": 10, "disagree": 0}, "mean_difference": 1.13, "mean_absolute_difference_as_percent_of_the_mean_size": 44.3, "mean_absolute_difference_in_changes_between_members_as_percent_of_their_mean_size": 9.8}, "dielectric-dependent hybrid against r²SCAN+rVV10": {"on_each_member's_sign": {"agree": 5, "disagree": 0}, "on_each_pair's_order": {"agree": 10, "disagree": 0}, "mean_difference": 1.06, "mean_absolute_difference_as_percent_of_the_mean_size": 41.4, "mean_absolute_difference_in_changes_between_members_as_percent_of_their_mean_size": 8.0}}}, {"quantity": "1000 over the static permittivity normal to the layers", "methods_and_checks": ["DFT in VASP at 0 K, in small ordered cells, from structures that the learned potential PET-MAD proposed. Each functional has its own relaxations. A ferroelectric cell's permittivity is that of one frozen domain. So a dopant or strain that makes it more polar can lower it here, and yet raise it at room temperature, by bringing the Curie point nearer. No such permittivity has a check against measurements. Of the checks against measurements that bear on such cells, r²SCAN+rVV10 passed 2 and missed 2, as the members' records say. None was of a superlattice. Undoped SrTiO₃ is slightly ferroelectric here in r²SCAN+rVV10 and PBEsol, but not in the LDA, so a change that undoes this can raise its permittivity. The real crystal isn't polar even when cold, because of its ions' quantum motion, which is left out here."], "members": [{"member": "3 and 1", "note": "By formal charges, its ions' shifts give a polarisation in µC/cm² of 9.4 in r²SCAN+rVV10, 8.9 in PBEsol and 8.5 in the LDA. Its own record lists a doubt.", "r²SCAN+rVV10": 2.4, "PBEsol": 1.4, "LDA": 4.0}, {"member": "1 and 1", "note": "By formal charges, its ions' shifts give a polarisation in µC/cm² of 15.7 in r²SCAN+rVV10, 17.1 in PBEsol and 12.7 in the LDA. Its own record lists a doubt.", "r²SCAN+rVV10": 2.8, "PBEsol": 2.1, "LDA": 4.5}, {"member": "2 and 2", "note": "By formal charges, its ions' shifts give a polarisation in µC/cm² of 4.6 in r²SCAN+rVV10, 5.2 in PBEsol and 3.1 in the LDA. Its own record lists a doubt.", "r²SCAN+rVV10": 3.2, "PBEsol": 2.4, "LDA": 4.7}, {"member": "1 and 3", "note": "By formal charges, its ions' shifts give a polarisation in µC/cm² of 0.2 in r²SCAN+rVV10, 0.1 in PBEsol and 2.9 in the LDA. Its own record lists a doubt.", "r²SCAN+rVV10": 3.0, "PBEsol": 2.0, "LDA": 5.0}], "agreement": {"margin": 0.3, "all methods": {"on_each_member's_sign": {"agree": 4, "disagree": 0}, "on_each_pair's_order": {"agree": 3, "disagree": 0, "too_close_to_tell": 3}}, "PBEsol against r²SCAN+rVV10": {"on_each_member's_sign": {"agree": 4, "disagree": 0}, "on_each_pair's_order": {"agree": 3, "disagree": 0, "too_close_to_tell": 3}, "mean_difference": -0.875, "mean_absolute_difference_as_percent_of_the_mean_size": 30.7, "mean_absolute_difference_in_changes_between_members_as_percent_of_their_mean_size": 42.3}, "LDA against r²SCAN+rVV10": {"on_each_member's_sign": {"agree": 4, "disagree": 0}, "on_each_pair's_order": {"agree": 3, "disagree": 0, "too_close_to_tell": 3}, "mean_difference": 1.7, "mean_absolute_difference_as_percent_of_the_mean_size": 59.6, "mean_absolute_difference_in_changes_between_members_as_percent_of_their_mean_size": 61.5}}}, {"quantity": "the permittivity between fields of ±1 MV/cm normal to the layers", "methods_and_checks": ["DFT in VASP at 0 K, in small ordered cells, from structures that the learned potential PET-MAD proposed. Each functional has its own relaxations. Of the checks against measurements that bear on such cells, r²SCAN+rVV10 passed none and missed 1, as the members' records say. None was of a superlattice."], "members": [{"member": "3 and 1", "note": "Its own record lists a doubt.", "r²SCAN+rVV10": 191.0, "PBEsol": 210.0, "LDA": 165.0}, {"member": "1 and 1", "note": "Its own record lists a doubt.", "r²SCAN+rVV10": 187.0, "PBEsol": 201.0, "LDA": 158.0}, {"member": "2 and 2", "note": "Its own record lists a doubt.", "r²SCAN+rVV10": 179.0, "PBEsol": 192.0, "LDA": 154.0}, {"member": "1 and 3", "note": "Its own record lists a doubt.", "r²SCAN+rVV10": 181.0, "PBEsol": 198.0, "LDA": 148.0}], "agreement": {"margin": 5.0, "all methods": {"on_each_member's_sign": {"agree": 4, "disagree": 0}, "on_each_pair's_order": {"agree": 2, "disagree": 1, "too_close_to_tell": 3}}, "PBEsol against r²SCAN+rVV10": {"on_each_member's_sign": {"agree": 4, "disagree": 0}, "on_each_pair's_order": {"agree": 3, "disagree": 0, "too_close_to_tell": 3}, "mean_difference": 15.8, "mean_absolute_difference_as_percent_of_the_mean_size": 8.5, "mean_absolute_difference_in_changes_between_members_as_percent_of_their_mean_size": 50.0}, "LDA against r²SCAN+rVV10": {"on_each_member's_sign": {"agree": 4, "disagree": 0}, "on_each_pair's_order": {"agree": 3, "disagree": 0, "too_close_to_tell": 3}, "mean_difference": -28.2, "mean_absolute_difference_as_percent_of_the_mean_size": 15.3, "mean_absolute_difference_in_changes_between_members_as_percent_of_their_mean_size": 64.3}}}]}